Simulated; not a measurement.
{"material": "amorphous SiO₂/largely crystalline HfO₂ with an oxide layer of Nd", "family": "dipole layers between amorphous silica and largely crystalline hafnia", "design": {"dopant": "Nd", "codopant": null, "share": 50}, "added_cations_1e14_per_cm2": {"Nd": 7.26}, "method": "Learned potentials made this structure. NEP89 quenched the two films, and PET-MAD relaxed them, and then, with every mass set to 25 u, melted the middle of the stack at 5000 K, held it at 3200 K for 4.5 ps, cooled it to 1400 K in 9 ps and then to 100 K, and relaxed it. r²SCAN in our DFT code at 500 eV (PAW, Γ point, dipole correction) then relaxed it for up to 12 steps, towards 0.12 eV/Å. Atoms tagged 0 stayed where the potentials put them, and those tagged 2 moved as one body. The undoped stacks' and crystalline oxides' values were calculated beforehand in our DFT code, with the same PAW files. A threshold shift is the vacuum step of a blank, which is the same stack with a layer of HfO₂, less this stack's. The learned potential is poor for open 4f shells, so it melted La in place of Nd, and only the DFT relaxation tells the two apart. There Nd is trivalent, with its 4f electrons held in the core, so their levels are left out of the gap.", "check_against_measurements": "This method missed its check: for six elements, differences between mean shifts were 0.32 V off, where 0.25 was allowed and predicting no change gives 0.44. That supports a large change's direction, and not its size. The other quantities are unchecked. No measured shift was compared for Nd.", "limits": "There is no silicon channel, gate metal or fixed charge, and the layer was put at the interface by hand. The potentials have no explicit long-range electrostatics. PET-MAD's energies favour large dipoles more than r²SCAN's do, so it probably exaggerates differences between layers. The slab's free faces can set its gap. The melt's height is fixed by an assumed volume for each oxide, which the added thickness mostly repeats.", "note": "This is one small glass. Its step scatters from glass to glass by 0.6 to 1.2 V, depending on the layer, so only the mean of many is a prediction. A state's shares are as our DFT code divides it among the atoms, and another division would give other shares.", "caution": "Some of these results are doubtful; see the notes after them.", "zero_of_the_shifts": "The blank only adds HfO₂ to HfO₂, which should shift nothing, yet its vacuum step lies 0.26 ± 0.05 V from that of the stack with no layer, for an unknown cause. So the zero of these shifts is unsure by about that much, and those from the blank were mostly more negative than the measured ones.", "threshold_shift_of_all_cells_V": {"mean": -0.508, "standard_error": 0.069, "cells": 127, "mean_from_the_stack_with_no_layer": -0.242}, "r2SCAN": {"vacuum_step_hafnia_less_silica_eV": -1.222, "slab_gap_eV": 4.245, "highest_filled_state_shares": {"O": 0.95, "Si": 0.0, "Hf": 0.05, "Nd": 0.0}, "lowest_empty_state_shares": {"O": 0.46, "Si": 0.01, "Hf": 0.44, "Nd": 0.09}, "threshold_shift_V": -0.418, "largest_force_left_eV_per_angstrom": 0.093, "dopants": {"Nd": {"effective_coordination_number": 5.51, "oxygen_bond_angstrom": 2.399, "share_of_its_oxygens_on_Si": 0.41, "share_of_its_oxygens_on_Hf": 0.62}}, "Si_O_Si_bridges": 43, "oxygens_on_one_Si": 10, "O_O_bonds": 0}, "HSE06_on_that_structure": {"vacuum_step_hafnia_less_silica_eV": -1.331, "slab_gap_eV": 5.279}, "structure_from_the_learned_potentials": {"cell_angstrom": [10.5, 10.5, 29.0], "elements": "O O Si O Si O Si O O O O Si O Si O O Si O O O O O O Si O O O O Si O O O Si Si Si O O Si O O Si O Si O O Si Si O O Si O Si Si O Si Si O O O O O O O O O O O Si O O Si Si O O Hf Hf O O O Hf Hf O O O O Hf Hf O Hf O Hf Hf O O O O O O O Hf Hf O O O O O O O O O Hf Hf O O O Hf Hf O O Hf O Hf O O O O Hf O Hf Hf O Hf Hf O O O O O Hf O Hf O O O O O Nd O O Nd O O O O Nd O O Nd O Nd Nd O Nd Nd", "tags": "00001100111011010101000000110000100001011011001110101111010001100100101011122122111212212221211121221111211112211212122221222111222112221212122111111111111111111111", "positions_angstrom": [[2.664, 7.051, 7.319], [5.564, 3.476, 7.791], [6.219, 0.589, 6.821], [2.446, 10.055, 8.731], [5.426, 2.985, 11.319], [8.702, 1.264, 10.211], [6.163, 3.412, 6.29], [1.375, 8.033, 5.287], [10.129, 0.659, 12.48], [6.734, 9.915, 9.804], [7.818, 5.902, 13.206], [8.824, 4.387, 7.108], [3.14, 7.651, 12.038], [4.836, 3.238, 14.27], [7.292, 1.156, 7.933], [1.777, 5.539, 11.109], [5.41, 6.345, 5.797], [3.915, 6.881, 9.774], [6.736, 7.254, 5.488], [0.14, 9.812, 10.178], [0.376, 8.959, 7.538], [8.032, 5.595, 7.788], [9.531, 3.603, 8.349], [0.558, 3.048, 8.371], [3.46, 4.846, 8.369], [6.916, 9.828, 6.086], [4.385, 8.508, 14.122], [6.301, 1.837, 10.594], [0.179, 8.973, 5.94], [4.008, 6.889, 5.103], [3.392, 2.081, 8.391], [5.607, 4.732, 5.473], [1.135, 3.953, 11.272], [7.649, 8.38, 6.278], [3.836, 6.4, 8.246], [9.908, 4.815, 5.968], [5.872, 1.86, 5.824], [10.013, 9.738, 11.699], [5.21, 6.528, 7.395], [1.552, 7.814, 9.822], [6.396, 5.28, 12.964], [7.77, 8.082, 7.889], [2.566, 6.93, 10.693], [9.574, 6.735, 9.597], [9.162, 8.438, 5.641], [3.307, 0.58, 7.768], [8.193, 6.849, 8.844], [6.071, 4.313, 14.258], [10.055, 4.172, 11.635], [0.934, 4.253, 5.862], [4.366, 3.528, 10.276], [4.21, 3.451, 8.655], [7.309, 0.919, 9.558], [5.785, 8.633, 11.863], [1.088, 9.166, 9.016], [4.637, 7.847, 12.683], [0.987, 2.714, 5.241], [7.139, 7.206, 10.134], [1.383, 4.032, 7.392], [1.86, 5.415, 5.229], [4.829, 0.07, 7.517], [1.192, 3.152, 9.847], [6.482, 4.19, 11.716], [2.594, 0.757, 6.314], [7.766, 3.491, 6.309], [7.265, 0.783, 14.298], [0.278, 0.039, 5.433], [2.464, 6.873, 5.699], [1.516, 7.369, 16.457], [0.528, 1.597, 7.622], [7.032, 8.696, 10.81], [1.073, 1.298, 6.092], [1.413, 3.311, 16.394], [4.794, 2.556, 12.766], [0.849, 6.805, 18.376], [2.571, 8.691, 23.477], [1.1, 8.694, 22.083], [2.719, 10.269, 19.417], [9.071, 8.702, 21.876], [2.573, 1.689, 23.476], [9.213, 8.791, 19.771], [5.029, 6.88, 16.41], [10.361, 7.134, 20.159], [1.425, 10.443, 23.897], [7.94, 10.433, 20.108], [2.572, 5.187, 23.474], [10.488, 3.441, 22.361], [4.27, 4.312, 17.743], [7.825, 5.193, 23.461], [3.87, 6.94, 23.846], [5.235, 6.942, 22.371], [3.741, 1.531, 19.777], [3.869, 10.44, 23.852], [4.869, 1.592, 18.055], [5.126, 9.04, 18.041], [4.974, 6.859, 20.151], [9.072, 1.692, 21.879], [5.02, 2.141, 15.432], [1.104, 5.19, 22.078], [5.233, 10.442, 22.373], [3.802, 5.247, 19.627], [7.481, 8.429, 18.823], [5.102, 10.489, 20.273], [9.908, 1.869, 17.947], [3.817, 8.696, 21.891], [7.218, 2.109, 19.161], [7.223, 0.123, 16.88], [4.737, 3.46, 20.152], [2.291, 2.285, 18.584], [6.347, 8.693, 22.077], [5.236, 3.441, 22.37], [0.594, 3.606, 18.31], [10.296, 3.252, 20.172], [6.349, 1.69, 22.084], [2.703, 0.871, 15.994], [10.49, 6.942, 22.359], [3.963, 8.671, 19.675], [9.122, 6.945, 23.829], [6.679, 10.44, 23.895], [7.824, 8.693, 23.462], [9.075, 5.194, 21.876], [6.615, 7.115, 17.544], [1.425, 3.442, 23.897], [9.12, 10.444, 23.839], [3.821, 1.688, 21.89], [10.288, 8.608, 18.008], [8.443, 1.372, 15.737], [10.204, 5.272, 17.606], [7.827, 1.691, 23.466], [10.487, 10.444, 22.364], [3.869, 3.437, 23.846], [6.522, 10.448, 18.743], [9.07, 1.652, 19.821], [6.349, 5.193, 22.076], [6.68, 3.445, 23.892], [1.427, 6.939, 23.892], [2.727, 7.3, 18.992], [9.12, 3.443, 23.832], [3.304, 2.681, 16.7], [3.821, 5.188, 21.89], [6.238, 3.422, 18.033], [1.103, 1.693, 22.081], [6.681, 6.944, 23.89], [10.395, 0.005, 20.105], [0.139, 8.618, 12.707], [6.87, 5.281, 18.22], [8.793, 4.973, 15.515], [8.034, 7.175, 16.177], [1.798, 3.126, 12.459], [3.271, 6.415, 15.346], [8.453, 9.046, 11.566], [10.271, 6.246, 14.343], [7.495, 3.058, 16.545], [10.168, 0.241, 15.642], [9.73, 6.537, 11.903], [9.419, 2.76, 14.501], [1.869, 4.983, 19.143], [8.581, 2.34, 12.185], [3.484, 3.938, 14.839], [5.366, 10.318, 15.425], [1.091, 1.876, 14.235], [5.117, 6.273, 12.877], [10.068, 8.255, 15.273], [1.083, 0.12, 17.725]]}, "structure_after_r2SCAN": {"cell_angstrom": [10.5, 10.5, 29.0], "elements": "O O Si O Si O Si O O O O Si O Si O O Si O O O O O O Si O O O O Si O O O Si Si Si O O Si O O Si O Si O O Si Si O O Si O Si Si O Si Si O O O O O O O O O O O Si O O Si Si O O Hf Hf O O O Hf Hf O O O O Hf Hf O Hf O Hf Hf O O O O O O O Hf Hf O O O O O O O O O Hf Hf O O O Hf Hf O O Hf O Hf O O O O Hf O Hf Hf O Hf Hf O O O O O Hf O Hf O O O O O Nd O O Nd O O O O Nd O O Nd O Nd Nd O Nd Nd", "tags": "00001100111011010101000000110000100001011011001110101111010001100100101011122122111212212221211121221111211112211212122221222111222112221212122111111111111111111111", "positions_angstrom": [[2.664, 7.051, 7.319], [5.564, 3.476, 7.791], [6.219, 0.589, 6.821], [2.446, 10.055, 8.731], [5.641, 3.036, 11.181], [8.869, 1.271, 10.126], [6.163, 3.412, 6.29], [1.375, 8.033, 5.287], [10.315, 0.674, 12.363], [6.921, 9.907, 9.752], [8.082, 6.029, 12.95], [8.824, 4.387, 7.108], [3.298, 7.622, 12.057], [5.241, 3.318, 14.095], [7.292, 1.156, 7.933], [1.865, 5.564, 11.092], [5.41, 6.345, 5.797], [3.99, 6.902, 9.758], [6.736, 7.254, 5.488], [0.159, 9.787, 10.114], [0.376, 8.959, 7.538], [8.032, 5.595, 7.788], [9.531, 3.603, 8.349], [0.558, 3.048, 8.371], [3.46, 4.846, 8.369], [6.916, 9.828, 6.086], [4.648, 8.504, 14.047], [6.463, 1.847, 10.505], [0.179, 8.973, 5.94], [4.008, 6.889, 5.103], [3.392, 2.081, 8.391], [5.607, 4.732, 5.473], [1.239, 3.958, 11.241], [7.649, 8.38, 6.278], [3.836, 6.4, 8.246], [9.908, 4.815, 5.968], [5.872, 1.86, 5.824], [10.127, 9.737, 11.654], [5.21, 6.528, 7.395], [1.636, 7.834, 9.864], [6.688, 5.357, 12.728], [7.77, 8.082, 7.889], [2.669, 6.947, 10.704], [9.707, 6.772, 9.449], [9.162, 8.438, 5.641], [3.307, 0.58, 7.768], [8.274, 6.854, 8.81], [6.498, 4.356, 14.027], [10.175, 4.187, 11.621], [0.934, 4.253, 5.862], [4.462, 3.528, 10.254], [4.21, 3.451, 8.655], [7.463, 0.918, 9.519], [5.901, 8.717, 11.756], [1.117, 9.138, 8.994], [4.838, 7.871, 12.589], [0.987, 2.714, 5.241], [7.284, 7.196, 10.143], [1.383, 4.032, 7.392], [1.86, 5.415, 5.229], [4.829, 0.07, 7.517], [1.246, 3.164, 9.813], [6.7, 4.267, 11.483], [2.594, 0.757, 6.314], [7.766, 3.491, 6.309], [7.585, 0.946, 13.92], [0.278, 0.039, 5.433], [2.464, 6.873, 5.699], [1.888, 7.312, 16.095], [0.528, 1.597, 7.622], [7.198, 8.706, 10.768], [1.073, 1.298, 6.092], [1.73, 3.101, 15.963], [5.117, 2.577, 12.65], [1.258, 6.668, 17.955], [3.028, 8.569, 22.999], [1.558, 8.572, 21.606], [3.133, 10.124, 18.915], [9.529, 8.58, 21.398], [3.03, 1.567, 22.999], [9.622, 8.679, 19.308], [5.31, 6.601, 16.173], [10.77, 7.021, 19.702], [1.883, 10.32, 23.42], [8.371, 10.312, 19.688], [3.029, 5.065, 22.997], [10.946, 3.318, 21.884], [4.635, 4.135, 17.382], [8.283, 5.07, 22.983], [4.327, 6.818, 23.369], [5.692, 6.819, 21.893], [4.13, 1.387, 19.324], [4.326, 10.318, 23.374], [5.245, 1.41, 17.639], [5.519, 8.925, 17.563], [5.436, 6.748, 19.647], [9.529, 1.569, 21.401], [5.472, 2.254, 15.273], [1.561, 5.068, 21.6], [5.69, 10.319, 21.896], [4.215, 5.138, 19.17], [7.864, 8.33, 18.409], [5.509, 10.344, 19.82], [10.268, 1.73, 17.493], [4.275, 8.573, 21.413], [7.6, 1.957, 18.735], [7.566, 0.023, 16.445], [5.17, 3.321, 19.71], [2.631, 2.145, 18.181], [6.804, 8.57, 21.6], [5.693, 3.318, 21.893], [0.936, 3.5, 17.858], [10.69, 3.138, 19.713], [6.807, 1.567, 21.607], [3.186, 0.76, 15.566], [10.948, 6.819, 21.882], [4.366, 8.542, 19.207], [9.58, 6.822, 23.351], [7.136, 10.317, 23.418], [8.282, 8.57, 22.985], [9.532, 5.071, 21.398], [6.918, 6.961, 17.205], [1.882, 3.319, 23.42], [9.578, 10.322, 23.362], [4.279, 1.566, 21.413], [10.685, 8.528, 17.559], [8.825, 1.314, 15.406], [10.569, 5.167, 17.146], [8.284, 1.568, 22.989], [10.944, 10.322, 21.886], [4.327, 3.315, 23.369], [6.941, 10.306, 18.328], [9.46, 1.531, 19.369], [6.807, 5.07, 21.599], [7.137, 3.323, 23.414], [1.885, 6.816, 23.414], [3.108, 7.134, 18.665], [9.577, 3.321, 23.354], [3.636, 2.614, 16.35], [4.278, 5.065, 21.413], [6.607, 3.281, 17.62], [1.56, 1.57, 21.604], [7.138, 6.821, 23.413], [10.824, -0.101, 19.617], [0.31, 8.618, 12.619], [7.204, 5.132, 17.892], [9.147, 4.917, 15.162], [8.356, 7.047, 15.849], [2.028, 3.125, 12.329], [3.58, 6.378, 14.953], [8.581, 9.04, 11.578], [10.629, 6.166, 14.041], [7.973, 3.002, 16.218], [10.538, 0.105, 15.298], [9.97, 6.551, 11.746], [9.803, 2.718, 14.233], [2.27, 4.841, 18.62], [8.723, 2.316, 12.111], [3.872, 4.004, 14.598], [5.601, 10.406, 15.189], [1.376, 1.718, 13.953], [5.359, 6.301, 12.734], [10.364, 8.144, 15.056], [1.444, 0.049, 17.322]]}, "notes_on_the_results": {"known_limit": "Where our DFT code holds a lanthanide's 4f shell in the core, it uses pslibrary's PAW files with an added f projector. That projector was set by agreement with VASP, so a repeat in VASP isn't wholly independent. "}, "run_times": ["melt and quench of 2 cells with the learned potential PET-MAD, 64 runs (164 atoms): 2,869 to 5,592 s each on 4 vCPUs (AMD EPYC, Intel Xeon).", "r²SCAN relaxation in our DFT code, 127 runs (164 atoms): 146 to 1,504 s each on 16 vCPUs (AMD EPYC, Intel Xeon).", "HSE06 single point in our DFT code, 4 runs (164 atoms): 504 to 680 s each on 16 vCPUs (AMD EPYC, Intel Xeon)."]}